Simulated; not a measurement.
{"formula": "Zr5CuBi3", "space_group": "P6_3/mcm", "property": "electric field gradients and quadrupole couplings", "method": {"name": "r²SCAN", "program": "dft", "known_error": "In our tests on 74 crystals, 83 quadrupole couplings of various elements lay typically 10% from the measured ones, and within 25% four times in five, though small ones can be far off."}, "notes": ["The gradients are for atoms at rest. Vzz is the tensor's principal value of largest size. A coupling is the size of eQVzz/h, for the isotope's tabulated quadrupole moment Q (Stone, IAEA, INDC(NDS)-0833, 2021, and for Bi arXiv:2503.19488). A site's number counts its element's sites in the structure's order. The gradients are calculated with harder PAW data than usual, which can change the gradients at elements other than Bi by about a tenth.", "Spin–orbit coupling is left out, which can move the gradients at and beside Bi. In our tests it moved some heavy elements' by next to nothing, and Bi's in Bi₂Se₃ by over half."], "caution": "Some of these results are doubtful; see the notes after them.", "structure": {"cell": {"a": 8.778, "c": 5.907}, "sites": [["Zr", "4d", "1/3", "2/3", 0], ["Zr", "6g", 0.2582, 0, 0.25], ["Cu", "2b", 0, 0, 0], ["Bi", "6g", 0.6137, 0, 0.25]], "relaxed_in": "r²SCAN", "starting_structure": "a measured one from the Crystallography Open Database"}, "values": {"sites": {"Zr1": {"Vzz_1e21_V_per_m2": -2.26, "asymmetry": 0.0, "isotope": "91Zr", "quadrupole_coupling_size_MHz": 9.64, "highest_NQR_line_MHz": 2.89}, "Zr2": {"Vzz_1e21_V_per_m2": -2.8, "asymmetry": 0.27, "isotope": "91Zr", "quadrupole_coupling_size_MHz": 11.9, "highest_NQR_line_MHz": 3.53}, "Cu": {"Vzz_1e21_V_per_m2": null}, "Bi": {"Vzz_1e21_V_per_m2": -13.6, "asymmetry": 0.9, "Vzz_axis": "at right angles to c", "isotope": "209Bi", "quadrupole_coupling_size_MHz": 138, "highest_NQR_line_MHz": 21.5}}}, "ground_state": {"method": "r²SCAN", "program": "dft", "energy_above_hull_meV_per_atom": 0, "magnetic_order": "none"}, "notes_on_the_results": {"notes": ["In 10²¹ V/m², Vzz comes out as +0.38 (asymmetry 0.00) at Cu. That isn't given as a value, since it changes much with the k-points.", "By Löwdin's projections, Bi's p orbital along the axis of Vzz holds 1.24 electrons, and the two across it 1.20 each on average. These counts move charge from anions to cations, so they compare only between sites with like neighbours, and to about 0.03 electron. In our tests an imbalance of under 0.2 electron followed the gradient poorly.", "At Zr1 and Zr2, a coarser mesh of k-points may change the gradient by up to a quarter, or by 0.04 × 10²¹ V/m² where it is small.", "Where the asymmetry is near 1, Vzz's sign and axis say little."]}, "run_times": {"this_property": ["r²SCAN single point with electric field gradients, 2 runs (18 atoms, 800 eV cutoff): 29 s (324 k-points) and 53 s (704 k-points) on 16 vCPUs (AMD EPYC).", "r²SCAN single point (18 atoms, 324 k-points): 16 s on 16 vCPUs (AMD EPYC).", "Together these used 26 vCPU-minutes."]}}